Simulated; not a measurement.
{"formula": "Ni8Al2Si", "space_group": "C2/m", "property": "relaxed structure and formation energy", "method": {"name": "r²SCAN", "program": "dft", "known_error": "On alloys and other crystals with few anions or none in our tests, it missed measured formation enthalpies by 0.05 eV per atom and volumes by 1.5% on average. Its competing phases and elements may have used any of our builds. Put on one zero, their energies agreed within 0.13 meV per atom in nine of ten, but about one magnetic run in fifty ended in another state."}, "notes": ["A learned potential took the relaxation's first steps, and DFT finished it. No distortion of lower symmetry was looked for, except any that an order of spins or orbitals brings, so the crystal may be unstable against one.", "The hull is built from a list of measured and predicted phases of these elements, in the same method. Most of those were relaxed by a learned potential and then loosely by DFT, which in a few left the potential's cell as it was.", "In our tests the cohesive energies of 22 transition metals missed by 0.4 eV per atom on average, and a compound carries its elements' errors in proportion.", "The states at the Fermi level are averaged over about 0.1 eV.", "A label such as Ni1 counts that element's sites, in the structure's order.", "The formation energy is relative to ferromagnetic fcc Ni, fcc Al and diamond Si.", "Our list of phases has no other structure of this formula, so none was compared."], "values": {"formation_energy_eV_per_atom": -0.378, "energy_above_hull_meV_per_atom": 77, "cohesive_energy_eV_per_atom": 4.84, "band_gap_eV": 0.0, "states_at_fermi_level_per_eV_per_atom": 0.77, "unenhanced_sommerfeld_coefficient_mJ_per_K2_per_mol_of_atoms": 1.82, "density_g_per_cm3": 7.64, "volume_Å3_per_atom": 10.9, "magnetic_order": "none", "dimensions_of_bonding": 3, "is_polar": false, "nearest_neighbours_Å": {"Ni–Si": 2.34, "Ni–Al": 2.39, "Ni–Ni": 2.42}, "neighbours": {"Ni1": "1 Si at 2.41 Å, 8 Ni at 2.46 to 2.58 Å and 3 Al (2 at 2.49 and 1 at 2.59 Å) [cuboctahedron]", "Ni2": "1 Si at 2.34 Å, 3 Al (1 at 2.39 and 2 at 2.46 Å) and 8 Ni at 2.44 to 2.63 Å [cuboctahedron]", "Ni3": "7 Ni at 2.42 to 2.50 Å, 3 Al (1 at 2.46 and 2 at 2.50 Å) and 2 Si at 2.58 Å [cuboctahedron]", "Ni4": "1 Al at 2.41 Å, 9 Ni at 2.42 to 2.58 Å and 2 Si at 2.45 Å [cuboctahedron]", "Al": "10 Ni at 2.39 to 2.59 Å and 2 Al at 2.72 Å [cuboctahedron]", "Si": "12 Ni at 2.34 to 2.58 Å [cuboctahedron]"}, "shortest_distances_of_other_pairs_Å": {"Al–Si": 3.54, "Si–Si": 3.64}, "lowest_mixture_of_other_formulas": [{"formula": "Ni3Al", "space_group": "Pm-3m", "share_of_atoms": 0.364, "formation_energy_eV_per_atom": -0.424, "structure_is_from": "the Materials Project"}, {"formula": "Ni6AlSi", "space_group": "P4/mmm", "share_of_atoms": 0.364, "formation_energy_eV_per_atom": -0.431, "structure_is_from": "the Materials Project"}, {"formula": "Ni4AlSi", "space_group": "Pmc2_1", "share_of_atoms": 0.273, "formation_energy_eV_per_atom": -0.527, "structure_is_by_analogy": true}], "energy_above_that_mixture_meV_per_atom": 77}, "structure": {"cell": {"a": 12.52, "b": 3.641, "c": 5.447, "beta": 105.02}, "sites": [["Ni", "4i", 0.0905, 0, 0.4488], ["Ni", "4i", 0.1736, 0, 0.9145], ["Ni", "4i", 0.3564, 0, 0.8113], ["Ni", "4i", 0.462, 0, 0.2672], ["Al", "4i", 0.2815, 0, 0.3468], ["Si", "2a", 0, 0, 0]], "relaxed_in": "r²SCAN", "before_relaxation": {"source": "a calculated one from the Alexandria database", "space_group": "C2/m", "cell": {"a": 12.674, "b": 3.688, "c": 5.485, "beta": 104.61}, "sites": [["Ni", "4i", 0.091, 0, 0.4494], ["Ni", "4i", 0.1731, 0, 0.9161], ["Ni", "4i", 0.3547, 0, 0.8088], ["Ni", "4i", 0.4626, 0, 0.2652], ["Al", "4i", 0.2822, 0, 0.3459], ["Si", "2a", 0, 0, 0]]}}, "notes_on_the_results": {"notes": ["No lower state came from starting with parallel or opposed spins. The first, coarse run had moments, which died in the relaxation."]}, "run_times": {"relaxation_and_ground_state": ["The learned potential PET-OMat, first guess at the structure, which DFT may not use (11 atoms): 12 s on 4 vCPUs (AMD EPYC).", "r²SCAN single point, 2 runs (11 atoms): 10 s (280 k-points, light settings) and 12 s (80 k-points, spin-polarised) on 4 vCPUs (AMD EPYC).", "r²SCAN single point, 13 runs (11 atoms): from 8 s (280 k-points, spin-polarised, light settings) to 13 s (800 k-points) on 16 vCPUs (AMD EPYC), summing to 2.3 min.", "r²SCAN relaxation, 3 runs (11 atoms, 6 steps): from 26 s (336 k-points, spin-polarised) to 31 s (800 k-points) on 16 vCPUs (AMD EPYC), summing to 84 s.", "r²SCAN single point with band energies (11 atoms, 392 k-points, bands at 524 k-points): 14 s on 16 vCPUs (AMD EPYC).", "Together these used 65 vCPU-minutes."]}}